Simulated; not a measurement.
{"material": "amorphous SiO₂/largely crystalline HfO₂ with an oxide layer of Mg, at 10.9×10¹⁴ cations/cm²", "family": "thinner and thicker dipole layers between amorphous silica and largely crystalline hafnia", "design": {"dopant": "Mg", "codopant": null, "share": 50, "cations": 12}, "added_cations_1e14_per_cm2": {"Mg": 10.88}, "method": "Learned potentials made this structure. NEP89 quenched the two films, and PET-MAD relaxed them, and then, with every mass set to 25 u, melted the middle of the stack at 5000 K, held it at 3200 K for 4.5 ps, cooled it to 1400 K in 9 ps and then to 100 K, and relaxed it. r²SCAN at 500 eV (PAW, Γ point, dipole correction) then relaxed it for up to 12 steps, towards 0.12 eV/Å. Atoms tagged 0 stayed where the potentials put them, and those tagged 2 moved as one body. The undoped stacks' and crystalline oxides' values were calculated beforehand in the DFT code, with the same PAW files. A threshold shift is the vacuum step of a blank, which is the same stack with a layer of HfO₂, less this stack's. The blank's layer has as many cations as this one. What HSE06 adds to the blank is taken from a blank with eight. No cell was tested for whether bonds still join the silica to the hafnia.", "check_against_measurements": "At this dose the method failed its check. With La, Al and Y, mean shifts from the blank were 0.37 V off, where predicting no shift gives 0.29, though the three came out in the measured order. From the stack with no layer, which wasn't the check's zero, they were 0.20 V off. The measured values were interpolated or scaled from other doses, and the other elements and quantities are unchecked at this one. Measured with Mg alone, in other stacks: −0.2 V (Ritzenthaler et al., ICICDT 2015) and −0.5 V (Sato et al., VLSI Symposium 2008), both at unknown doses.", "limits": "There is no silicon channel, gate metal or fixed charge, and the layer was put at the interface by hand. The potentials have no explicit long-range electrostatics. PET-MAD's energies favour large dipoles more than r²SCAN's do, so it probably exaggerates differences between layers. The slab's free faces can set its gap. The melt's height is fixed by an assumed volume for each oxide, which the added thickness mostly repeats.", "note": "This is one small glass. Its step scatters from glass to glass by 0.6 to 1.2 V, depending on the layer, so only the mean of many is a prediction. A state's shares are as the DFT code divides it among the atoms, and another division would give other shares.", "zero_of_the_shifts": "The blank only adds HfO₂ to HfO₂, which should shift nothing, yet its vacuum step lies 0.41 ± 0.05 V from that of the stack with no layer, for an unknown cause. So the zero of these shifts is unsure by about that much, and those from the blank were mostly more negative than the measured ones.", "threshold_shift_of_all_cells_V": {"mean": -0.498, "standard_error": 0.091, "cells": 128, "mean_from_the_stack_with_no_layer": -0.088}, "r2SCAN": {"vacuum_step_hafnia_less_silica_eV": -1.785, "slab_gap_eV": 3.68, "highest_filled_state_shares": {"O": 0.94, "Si": 0.05, "Hf": 0.0, "Mg": 0.01}, "lowest_empty_state_shares": {"O": 0.4, "Si": 0.0, "Hf": 0.59, "Mg": 0.01}, "threshold_shift_V": 0.007, "largest_force_left_eV_per_angstrom": 0.064, "dopants": {"Mg": {"effective_coordination_number": 4.29, "oxygen_bond_angstrom": 2.023, "share_of_its_oxygens_on_Si": 0.54, "share_of_its_oxygens_on_Hf": 0.69}}, "Si_O_Si_bridges": 37, "oxygens_on_one_Si": 22, "O_O_bonds": 0}, "structure_from_the_learned_potentials": {"cell_angstrom": [10.5, 10.5, 29.0], "elements": "O O O Si O O Si Si O O O O O O Si O O Si Si O O O Si O O Si Si Si Si O O O Si Si O O O O O O O O O Si O Si O O O O O O Si Si Si O Si O Si O Si O O Si O Si Si O O O O O O O Hf O O O Hf O O O Hf O O O O Hf Hf Hf O Hf Hf Hf O Hf Hf O Hf O Hf Hf O O O Hf Hf O O O O O Hf O O O Hf O O O Hf Hf O Hf O Hf Hf O O O O O O O O O Hf O O O O O O O O O Mg Mg Mg Mg O Mg O Mg O O O O Mg Mg O O Mg O Mg O Mg Mg", "tags": "001010111011001110000110000011110101011110001100110011000111111100001100212122211211121222112121112111212212211112122212222121111112221122221212111111111111111111111111", "positions_angstrom": [[1.993, 1.491, 8.966], [4.124, 2.274, 7.569], [0.41, 0.006, 11.499], [9.264, 4.665, 6.045], [9.004, 9.05, 10.216], [5.684, 2.677, 5.538], [5.023, 9.97, 9.618], [3.62, 3.346, 11.372], [8.057, 0.868, 10.479], [8.797, 4.752, 7.6], [5.649, 8.347, 12.692], [1.044, 5.833, 9.975], [2.145, 7.383, 8.029], [10.11, 0.345, 8.722], [6.163, 5.013, 10.792], [10.041, 8.187, 12.449], [3.458, 3.55, 9.788], [0.971, 0.713, 7.959], [4.201, 2.12, 5.964], [4.209, 0.537, 5.601], [8.827, 8.846, 6.055], [6.218, 1.258, 13.591], [8.64, 10.386, 9.348], [0.707, 1.694, 6.676], [6.186, 9.282, 6.034], [2.077, 8.446, 6.797], [9.853, 7.606, 6.364], [4.667, 9.713, 6.422], [5.232, 1.832, 14.758], [5.172, 8.432, 15.474], [7.567, 5.032, 11.651], [6.566, 4.591, 9.265], [0.854, 7.152, 8.994], [8.831, 3.947, 11.456], [7.365, 2.613, 7.669], [5.222, 3.852, 11.542], [4.688, 10.034, 8.011], [3.999, 8.934, 10.575], [3.55, 6.178, 17.898], [0.947, 8.319, 10.125], [3.245, 1.996, 12.071], [10.065, 7.369, 7.991], [2.804, 2.816, 5.39], [7.881, 3.848, 8.586], [5.192, 0.881, 10.29], [9.022, 3.176, 16.155], [1.689, 9.894, 7.401], [1.978, 3.761, 7.667], [2.433, 5.487, 15.595], [5.404, 6.45, 10.859], [3.549, 8.567, 6.121], [7.71, 10.076, 8.058], [4.753, 7.855, 14.009], [1.165, 5.408, 11.564], [2.926, 2.761, 8.536], [8.186, 3.61, 5.372], [1.425, 3.113, 6.282], [6.272, 8.896, 10.036], [2.41, 6.553, 16.82], [8.473, 2.685, 12.355], [5.332, 8.071, 11.084], [9.361, 2.874, 17.753], [5.102, 3.46, 14.651], [10.364, 9.023, 11.087], [9.304, 6.249, 5.628], [7.235, 2.443, 6.046], [7.643, 9.903, 6.447], [7.726, 0.898, 5.756], [8.841, 3.552, 9.861], [2.57, 4.506, 11.952], [0.268, 4.088, 5.712], [0.856, 7.983, 5.813], [8.274, 4.863, 23.576], [9.038, 8.243, 19.949], [1.73, 3.11, 23.2], [10.064, 4.346, 15.713], [8.272, 1.364, 23.571], [0.258, 10.111, 21.814], [9.645, 8.36, 22.101], [4.578, 2.972, 17.991], [9.472, 1.357, 20.018], [0.256, 3.112, 21.812], [6.604, 8.026, 16.919], [9.664, 10.137, 17.997], [9.573, 5.18, 19.885], [2.981, 10.118, 21.616], [4.266, 1.222, 19.885], [1.73, 10.111, 23.202], [1.731, 6.61, 23.195], [6.981, 6.61, 23.203], [0.886, 6.16, 17.507], [2.821, 2.867, 19.37], [4.396, 8.363, 22.098], [2.814, 9.906, 19.486], [3.025, 8.363, 23.568], [8.344, 10.166, 19.367], [7.932, 6.534, 19.441], [10.265, 7.932, 15.219], [6.977, 3.11, 23.2], [1.846, 4.722, 19.782], [8.351, 2.983, 19.468], [0.855, 6.282, 19.593], [0.582, 1.362, 23.628], [3.82, 1.045, 14.892], [3.025, 4.86, 23.566], [9.644, 1.361, 22.1], [2.89, 9.935, 15.595], [5.833, 8.365, 23.628], [5.506, 3.11, 21.81], [1.222, 0.072, 16.535], [1.732, 1.122, 19.564], [1.738, 2.862, 17.728], [5.376, 0.989, 18.079], [2.983, 6.612, 21.612], [4.215, 8.598, 20.07], [5.509, 6.613, 21.814], [4.392, 1.36, 22.1], [0.584, 4.864, 23.626], [1.494, 8.286, 19.204], [8.232, 10.111, 21.617], [6.98, 10.111, 23.2], [9.642, 4.861, 22.101], [8.275, 8.361, 23.574], [6.396, 5.044, 14.834], [0.584, 8.358, 23.626], [5.32, 4.834, 18.173], [8.715, 8.309, 14.064], [7.076, 1.518, 19.126], [5.884, 5.92, 16.488], [9.207, 1.739, 15.461], [6.064, 6.922, 18.85], [8.231, 6.611, 21.618], [0.259, 6.61, 21.806], [5.832, 4.861, 23.625], [7.703, 9.117, 15.631], [3.228, 8.362, 13.916], [4.396, 4.861, 22.096], [5.83, 1.36, 23.626], [2.978, 3.107, 21.613], [3.023, 1.363, 23.576], [4.465, 4.839, 19.975], [8.228, 3.115, 21.616], [4.846, 6.212, 13.907], [5.511, 10.112, 21.807], [6.653, 9.638, 18.205], [10.293, 4.568, 11.842], [9.45, 6.205, 16.017], [7.588, 0.577, 14.972], [2.182, 0.445, 12.307], [10.478, 0.339, 14.986], [8.376, 6.997, 17.521], [0.421, 1.312, 18.049], [7.563, 3.818, 15.915], [1.229, 8.136, 13.672], [6.043, 1.323, 16.149], [3.783, 10.269, 17.641], [1.491, 6.443, 12.75], [2.264, 8.102, 16.457], [2.986, 5.534, 13.726], [1.255, 4.225, 16.573], [7.9, 6.458, 14.561], [7.148, 4.56, 19.012], [9.236, 0.93, 12.081], [8.94, 10.32, 13.688], [0.49, 8.819, 17.324], [1.528, 10.167, 14.002], [4.115, 6.781, 19.692], [6.462, 1.55, 11.593]]}, "structure_after_r2SCAN": {"cell_angstrom": [10.5, 10.5, 29.0], "elements": "O O O Si O O Si Si O O O O O O Si O O Si Si O O O Si O O Si Si Si Si O O O Si Si O O O O O O O O O Si O Si O O O O O O Si Si Si O Si O Si O Si O O Si O Si Si O O O O O O O Hf O O O Hf O O O Hf O O O O Hf Hf Hf O Hf Hf Hf O Hf Hf O Hf O Hf Hf O O O Hf Hf O O O O O Hf O O O Hf O O O Hf Hf O Hf O Hf Hf O O O O O O O O O Hf O O O O O O O O O Mg Mg Mg Mg O Mg O Mg O O O O Mg Mg O O Mg O Mg O Mg Mg", "tags": "001010111011001110000110000011110101011110001100110011000111111100001100212122211211121222112121112111212212211112122212222121111112221122221212111111111111111111111111", "positions_angstrom": [[1.993, 1.491, 8.966], [4.124, 2.274, 7.569], [0.473, 0.033, 11.422], [9.264, 4.665, 6.045], [9.003, 9.077, 10.209], [5.684, 2.677, 5.538], [5.064, 10.061, 9.579], [3.572, 3.341, 11.32], [8.096, 0.936, 10.406], [8.797, 4.752, 7.6], [5.725, 8.456, 12.574], [1.003, 5.838, 9.974], [2.145, 7.383, 8.029], [10.11, 0.345, 8.722], [6.102, 5.071, 10.719], [10.026, 8.226, 12.386], [3.474, 3.596, 9.744], [0.971, 0.713, 7.959], [4.201, 2.12, 5.964], [4.209, 0.537, 5.601], [8.827, 8.846, 6.055], [5.99, 1.49, 13.364], [8.647, 10.397, 9.323], [0.707, 1.694, 6.676], [6.186, 9.282, 6.034], [2.077, 8.446, 6.797], [9.853, 7.606, 6.364], [4.667, 9.713, 6.422], [4.95, 2.072, 14.47], [4.763, 8.649, 15.235], [7.472, 5.091, 11.642], [6.548, 4.594, 9.23], [0.854, 7.152, 8.994], [8.766, 4.036, 11.46], [7.365, 2.613, 7.669], [5.128, 3.992, 11.518], [4.688, 10.034, 8.011], [4.046, 9.026, 10.507], [3.302, 6.458, 17.524], [0.963, 8.332, 10.098], [3.24, 1.956, 11.959], [10.065, 7.369, 7.991], [2.804, 2.816, 5.39], [7.881, 3.848, 8.586], [5.24, 0.992, 10.192], [8.752, 3.348, 15.736], [1.689, 9.894, 7.401], [1.978, 3.761, 7.667], [2.244, 5.398, 15.4], [5.416, 6.542, 10.732], [3.549, 8.567, 6.121], [7.71, 10.076, 8.058], [4.53, 8.119, 13.699], [1.112, 5.445, 11.568], [2.926, 2.761, 8.536], [8.186, 3.61, 5.372], [1.425, 3.113, 6.282], [6.33, 8.997, 9.973], [2.149, 6.641, 16.419], [8.413, 2.74, 12.307], [5.375, 8.152, 10.971], [9.053, 3.153, 17.356], [4.71, 3.708, 14.314], [10.392, 9.07, 11.038], [9.304, 6.249, 5.628], [7.235, 2.443, 6.046], [7.643, 9.903, 6.447], [7.726, 0.898, 5.756], [8.828, 3.618, 9.876], [2.434, 4.422, 11.891], [0.268, 4.088, 5.712], [0.856, 7.983, 5.813], [7.937, 5.061, 23.159], [8.744, 8.448, 19.541], [1.393, 3.308, 22.783], [9.775, 4.534, 15.309], [7.935, 1.562, 23.155], [-0.079, 10.309, 21.398], [9.308, 8.558, 21.684], [4.244, 3.169, 17.606], [9.188, 1.554, 19.582], [-0.081, 3.31, 21.396], [6.293, 8.217, 16.575], [9.269, 10.332, 17.515], [9.276, 5.354, 19.485], [2.644, 10.316, 21.2], [3.961, 1.434, 19.499], [1.394, 10.309, 22.785], [1.394, 6.808, 22.779], [6.644, 6.809, 22.787], [0.607, 6.354, 17.12], [2.52, 3.029, 18.974], [4.06, 8.561, 21.681], [2.466, 10.087, 19.055], [2.688, 8.561, 23.151], [8.028, 10.366, 18.953], [7.645, 6.709, 19.039], [9.907, 8.179, 15.07], [6.64, 3.308, 22.784], [1.548, 4.884, 19.326], [8.065, 3.206, 19.062], [0.581, 6.46, 19.22], [0.245, 1.56, 23.211], [3.576, 1.223, 14.636], [2.688, 5.058, 23.149], [9.307, 1.559, 21.684], [2.724, 10.086, 15.371], [5.496, 8.563, 23.212], [5.17, 3.308, 21.393], [1.06, 0.076, 16.485], [1.429, 1.297, 19.259], [1.408, 2.941, 17.364], [5.106, 1.193, 17.742], [2.646, 6.811, 21.195], [3.878, 8.803, 19.669], [5.172, 6.811, 21.397], [4.055, 1.558, 21.684], [0.247, 5.062, 23.209], [1.18, 8.446, 18.769], [7.895, 10.309, 21.2], [6.643, 10.309, 22.783], [9.306, 5.06, 21.684], [7.938, 8.559, 23.157], [6.173, 5.256, 14.422], [0.247, 8.556, 23.21], [5.006, 5.007, 17.757], [8.464, 8.483, 13.746], [6.792, 1.727, 18.756], [5.671, 6.083, 16.11], [9.015, 1.866, 15.181], [5.79, 7.135, 18.49], [7.894, 6.809, 21.201], [-0.078, 6.808, 21.39], [5.496, 5.059, 23.208], [7.326, 9.285, 15.251], [3.167, 8.896, 13.324], [4.059, 5.059, 21.679], [5.494, 1.558, 23.21], [2.641, 3.305, 21.196], [2.686, 1.561, 23.159], [4.178, 5.043, 19.57], [7.892, 3.313, 21.199], [4.55, 6.477, 13.656], [5.174, 10.31, 21.391], [6.351, 9.84, 17.843], [10.193, 4.692, 11.878], [9.167, 6.379, 15.68], [7.344, 0.774, 14.668], [2.328, 0.267, 12.295], [10.214, 0.349, 14.909], [8.098, 7.202, 17.157], [0.101, 1.44, 17.766], [7.284, 3.926, 15.399], [1.124, 8.172, 13.683], [5.784, 1.606, 15.864], [3.58, 10.396, 17.321], [1.516, 6.459, 12.749], [2.004, 8.079, 15.728], [2.99, 5.287, 13.638], [0.886, 4.347, 16.296], [7.672, 6.615, 14.234], [6.838, 4.744, 18.575], [9.349, 1.069, 11.933], [8.739, 10.452, 13.432], [0.094, 8.884, 16.986], [1.274, 10.282, 13.955], [3.92, 6.992, 19.298], [6.533, 1.62, 11.469]]}, "run_times": ["melt and quench of 2 cells with the learned potential PET-MAD, 64 runs (168 atoms): 2,048 to 5,435 s each on 4 vCPUs (AMD EPYC, Intel Xeon).", "r²SCAN relaxation, 128 runs (168 atoms): 111 to 1,016 s each on 16 vCPUs (AMD EPYC, Intel Xeon).", "HSE06 single point, 4 runs (168 atoms): 385 to 671 s each on 16 vCPUs (AMD EPYC, Intel Xeon)."]}